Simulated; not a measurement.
{"film": "NiAl", "face": "NiAl(100)", "precursor": "NiCp(NO)", "co_reactants": ["Al(CH3)3"], "abbreviations": {"CpH": "cyclopentadiene, C5H6", "Cp": "cyclopentadienyl, C5H5"}, "about": "A calculated cycle of thermal atomic layer deposition (ALD), in growth on one face of the film itself, so it says nothing of nucleation on another material. Its values are calculated, and use a measurement only where they say so. The precursor and the process may never have been tried, and volatility wasn't calculated. * marks an adsorbed species, (g) a gas and (s) a solid. Formulas show which atoms are joined, and no multiple bonds.", "caveat": "In rev-vdW-DF2's tests of this slab with Cl, CO and an adatom, a finer k-mesh than the energies' moved an energy of adsorption by up to 0.02 eV (1.4%), a wider cell (where the site was the same) by 0.007 eV (0.4%), and more held layers by 0.03 eV (1.9%), where the percentages are of those energies' mean size.", "series": ["Thermal ALD on NiAl(100) with Al(CH3)3, in which the metal's precursor changes", "Thermal ALD on NiAl(100) from NiCp(NO), in which the co-reactant changes", "Thermal ALD from NiCp(NO) and Al(CH3)3, in which the film or its face changes"], "conditions": "NiCp(NO) at 10 Pa for 2 s, then Al(CH3)3 at 100 Pa for 10 s, each followed by 5 s in vacuum. Single Al(CH3)3 units are in equilibrium with larger molecules, which are taken to land as such units with no barrier.", "method": {"slab": "The slab was cut from the crystal at rev-vdW-DF2's lattice (a = 2.881 Å), and is 8.6 Å thick, with its lowest 57% of atoms held and Al outermost. In rev-vdW-DF2 its surface energy is 26% above that of the lowest face that was tried, (110), at chemical potentials midway between those of the film's equilibria with its two neighbouring solids.", "dft": "Plane-wave PAW DFT in our DFT code. Each adsorbed fragment and each step was calculated alone on a slab about 11 to 14 Å wide. Learned potentials proposed poses and paths, and rev-vdW-DF2 gave the structures and the adsorbates' harmonic vibrations. r²SCAN+rVV10, optB88-vdW and RPBE are single points on those. optB88-vdW is close kin to rev-vdW-DF2, so their agreement shows little. RPBE has no dispersion, and can leave a molecule unbound on those structures, which acts as a false barrier to its landing, so its kinetics means little for bulky precursors.", "network": "The steps were listed by rule: the loss of each ligand, the scissions of small fragments, chosen transfers of H and of ligands, and the ways to volatile products. A step outside that list may be faster. A metal complex or silane that any of our cycles doses is taken only in the pose in which it lands, even where a step makes it on the face. Some have a form that is lower by 0.2 to about 2 eV, so such a step can be far too slow. A larger ligand breaks down only by the one or two routes that a rough search with the learned potential PET-MAD found easiest, and takes H in one order. That choice matters: for one Ru precursor, adding other cycles' carbon fragments cut the growth 7 to 600 times, and the precursor's own deposition thousands of times. The co-reactant by itself runs on all this cycle's steps, which depend on the precursor's ligands, so its own deposit, and whether growth counts as self-limited, can differ greatly between cycles on one face.", "rates": "Harmonic transition-state theory, on the adsorbates' own modes less a saddle's lowest, with those under 50 cm⁻¹ raised to that, and ideal gases with their full entropy. There's no tunnelling, and equivalent paths count once. Diffusion and a molecule's landing in its adsorbed state are assumed to have no barrier. An atom joins or leaves a solid, with no barrier, as a bare adatom. On a flat face a lone one usually lies well above the solid, so the last ligand may leave more easily at a real step or island. A metal atom can also do so with one of the face's O, as at a kink, and in a further run with one halogen. Either can give etching, which may or may not be real. Where DFT's layers of a compound film's own elements, or of Al or Zn, gather into islands, atoms also pass straight between those and the solids, which can speed etching as well as growth, though a step's values are a lone adatom's. Other atoms first have to leave theirs.", "simulation": "Our own mean-field rate equations, with 15 sites a nm² and nothing fitted to measurements, ran from the clean face for up to 100 cycles. Residues can go on building up for thousands, so even a growth that isn't marked as still changing may later fall, or stop. By-products never return, one with a metal, Si or B but no C or H leaves no faster than its vapour pressure in that functional allows (where it isn't also a reactant, and the calculated solids and 100 Pa of O2 can make it up; RPBE's is often many powers of ten above the others', and can give false etching), and the face keeps its structure. In a cycle, residues stay on top and block the face, and a solid that their chemical potentials favour is only noted. The precursor was also run by itself, on the steps that all its cycles on this face share, and once more with its metal's carbides, nitrides, oxides and phosphides free to grow and one atomic layer of the film within reach. Any carbon of its own can also become graphite, with no barrier, in a third such run, and in no other. In those three its own O, and its N except on a nitride, are crowded as its other fragments are. No other solid has a surface of its own, so the model can miss the growth of an oxide that ends a real window. The cycles ended sooner only where they repeated exactly, or were very slow to integrate. Any others are marked as still changing if their deposit varied by over 5% plus 0.005 atoms a nm² in the last 30, unless they swing. A swing's mean can depend on the time steps. The metal and each calculated compound of the film's two elements can grow, with no barrier to nucleation or to mixing, though a bare metal atom reaches a compound only through its pure solid, and one atomic layer of the earlier film can react in each cycle, or in the whole of a reactant's run by itself. Many windows rest on that depth. Bare foreign adatoms that are under 1e-20 a site name no solid, unless the face also holds islands of them, or bare carbon chains.", "crowding": "A fragment's binding weakens as in DFT's layers of it, or of one with the same two or more atoms other than H, and steeply beyond the densest, which a small cell can make too sharp for a large ligand. Any other, and NH3, is raised by the layer's spreading pressure times its van der Waals footprint, and if it's volatile by at most its binding. Any attraction in DFT's layers is left out, unless single atoms gather into islands. A gas with a calculated vapour pressure counts as volatile above 1e-4 Pa, a sharp switch that can itself start or stop the growth. Only this cycle's own layers lend their curves, so another cycle on this face may crowd the same fragment differently. A molecule that may lie on top of the layer takes almost no room, so one that evaporates slowly can pile up past a layer. A metal complex's saddle is raised as its reactants are, and any other by the mean of its two sides. There are no hydrogen bonds between unlike species, so NH3 and H2O are hindered too much. In 5678 of our rev-vdW-DF2 calculations of a fragment or a saddle in a layer of another, made after this rule was chosen, the mean rise was 0.52 eV, and 0.80 eV by this rule, whose mean error was 0.50 eV (77% of the rises' mean size). 40% of those layers were of O, CO, Cl or F, and 75% on pure metals. A full layer can jam, since a step's products need their whole size in it, which can give a false lack of growth. Growth can be very sensitive to those sizes: making one residue 7% smaller cut one cycle's a hundredfold, and giving fragments that differ only in H their own sizes, in place of one, moved some onsets by over 200 K, in several functionals alike. The model also assumes that H crowds only H, that bare metal atoms crowd only each other, that a co-reactant's own O, N, halogen, Si, B, Al or Zn species crowd only each other (but for O beside a halide or oxide precursor), and that all the rest crowd each other. In DFT's layers those groups do crowd each other. The assumption stands in for a real layer's defects and for reactions on top of it, so the groups' amounts can add up to more than a real face holds. One further run has a single group. Where a layer was calculated in two cells, and its lone fragment binds more strongly in the wider one than in the narrower, that gain is left out, as is any smaller repulsion."}, "checks_against_measurements": ["This model missed our pass mark against published processes (70% of each outcome right, and temperatures within 50 K, better than guessing their median and 75% in order). So did an earlier version, whose cases guided its changes. It ran at its own doses, on flat faces, and is fitted to no case, but wasn't built blind to any. Growth counted, self-limited or not, at any temperature that the paper tried, unless one foreign solid stayed favoured. The figures are rev-vdW-DF2's. Its new cases are too few for a pass. Of 6 processes that grew the metal, it grew it in 3, but all of those are just old cases with one more dose. In 6 that grew an oxide or a nitride, it grew no metal, but nothing else either. For 7 precursors, its temperatures of decomposition were a mean 219 K from the published ones (42% of the absolute temperature; +162 K with its sign), or 120 K (23%; +40 K) if their carbon can become graphite, against 85 K for guessing their median. Many of the published ones are only upper bounds, and one is disputed. On the old cases, which are no test of the changes, it grew the metal in 19 of the 24 that did (RPBE in 4, and rev-vdW-DF2 in 2 if every adsorbate crowds every other), and wrongly in 3 of the 11 that didn't. It was off by 78 K (16%; +58 K) in 18 lowest reported temperatures of growth, against 47 K for guessing, and by 267 K (50%; +255 K) in 8 of decomposition, or 126 K (24%; +37 K) with graphite, against 86 K. Temperatures outside 50 to 650 °C count as those ends, and without graphite 9 of the 15 precursors didn't decompose below 650 °C. Most of the processes that grew the metal burn the ligands of Ru, Rh or Ir, and none confirms the model's growth from a chloride, or of a silicide or an aluminide.", "The model also missed our pass mark on published processes for Co, Cu, Ni, Pt, W and four nitrides, with no silicide or aluminide among them. They were listed beforehand, but the model was then changed after runs on closely related cycles, and a few weren't calculated. In rev-vdW-DF2 it grew the metal in 13 of 15 that did (7 if every adsorbate crowds every other, and 4 in RPBE), though two of those were only a Cu precursor's own decomposition. The count stayed at 13 until more of nitrogen's steps were added, which made it 14, but that came after these results had been seen, so the gain is no test. It grew the metal in just 2 of 12 more that had been set aside as poorer tests. It grew a conducting nitride in 2 of 10 that did, and only from 450 °C. Of 28 that gave an oxide, another nitride or nothing, it wrongly grew the conductor in 11 (4 with that crowding), and nothing in 14. With O₂ or O₃ as the only co-reactant, all 12 processes of Co, Cu, Ni and W really gave oxides, but it gave the metal in 7. It was off by a mean 122 K (23% of the absolute temperature; +89 K with its sign) in 11 lowest reported temperatures of growth, most of all on the nitrides, against 79 K for guessing their median. In 11 temperatures of decomposition, many only bounds and none on Cu or Ni, it was off by 264 K (51%; +264 K), or 135 K (26%; +84 K) with graphite, against 66 K. Those figures count as 650 °C the 2 that didn't grow below that, and the 7 that didn't decompose (1 with graphite).", "Against the tabulated enthalpies of 26 whole reactions of 12 precursors (halides, carbonyls and RuO₄), for each molecule of precursor, the mean absolute error was 1.57 eV (47% of the mean size) in rev-vdW-DF2, 1.59 (47%) in r²SCAN+rVV10, 1.94 (57%) in optB88-vdW and 1.76 (52%) in RPBE. Every one was too far uphill in every method, so the methods' spread doesn't show this error. VASP repeated three of them in all but RPBE, and was a further 0.05 to 0.36 eV uphill (2% to 13% of the error). In rev-vdW-DF2, 93 differences between them of over 0.3 eV (5.1 on average) were 15% off, and 95% had the right sign. So rev-vdW-DF2 missed our pass mark (0.5 eV and 15%). For 3 that burn two precursors' ligands, the mean absolute error was 5.53 eV (8.9% of the mean size) in rev-vdW-DF2, 4.46 (7.1%) in r²SCAN+rVV10, 5.67 (9.1%) in optB88-vdW and 4.88 (7.8%) in RPBE. So rev-vdW-DF2 missed our pass mark (the same).", "Against 15 barriers of small molecules on Ru, Rh, Ir and NiAl, derived from measurements (three are those of functionals that match molecular beams, one of them RPBE), the mean absolute error was 0.41 eV (46% of the mean size) in rev-vdW-DF2, 0.50 (55%) in r²SCAN+rVV10, 0.35 (39%) in optB88-vdW and 0.16 (18%) in RPBE. On average rev-vdW-DF2 put the 7 from the gas 0.56 eV (77%) too low, the 5 splittings on the surface 0.29 eV (31%) too low and the 3 recombinations 0.28 eV (22%) too high. In rev-vdW-DF2, 29 differences between them of over 0.2 eV (0.87 on average) were 58% off, and 86% had the right sign. So rev-vdW-DF2 missed our pass mark (0.2 eV and 25%, with differences under 50% off and 85% right in sign). RPBE met it. Trends between faces are barely tested. No measured case had a halogen, a precursor or a large ligand, or was on Mo or a silicide.", "Against 9 binding energies of H, O and small molecules on Ru, Rh and Ir, derived from measurements, the mean absolute error was 0.33 eV (29% of the mean size) in rev-vdW-DF2, 0.49 (43%) in r²SCAN+rVV10, 0.33 (29%) in optB88-vdW and 0.29 (25%) in RPBE. In rev-vdW-DF2, all of them were too strong. RPBE's error is mostly that of NH₃ and two alkanes, which it binds too weakly or not at all. In rev-vdW-DF2, 7 differences between them of over 0.2 eV (0.61 on average) were 25% off, and 100% had the right sign. So rev-vdW-DF2 missed our pass mark (0.2 eV and 25%, with differences under 50% off and 85% right in sign). Trends between faces are barely tested. No measured case had a halogen, a precursor or a large ligand, or was on Mo or a compound."], "this_network": {"fragments": 70, "steps": {"with a saddle": 90, "with no saddle on their lowest proposed path": 6, "with an estimated top": 5}, "layers": 21}, "how_steps_are_given": "Each functional's list is the reaction energy and the barrier (electronic, in eV), and log10 of the rate constant per second at 200, 300 and 400 °C. All are for the bare face, and count from reactants that lie apart, so crowding changes them. A rate is the constant times each reactant's coverage, and a landing's is for one site at its dose's pressure. The bonds and the prefactor are rev-vdW-DF2's, and the prefactor goes with the electronic barrier at 300 °C. The lists of fastest steps rank only scissions, chosen transfers and desorption, and not additions or most other reverse steps, which may be faster.", "cycle": {"simulation": "rev-vdW-DF2's at 400 °C", "outcome": "the cycles deposit an excess of the co-reactant's metal, with solid C favoured; the co-reactant by itself, from the clean face, goes on depositing its own metal", "route": "A closed route for one unit of film, which doesn't run at any useful rate. It's pieced together from the commonest steps in any of that simulation's cycles, with a preference for taking up a co-reactant and for ordinary by-products.", "net": {"reaction": "NiCp(NO)(g) + Al(CH3)3(g) → NiAl(s) + CpH(g) + CO(g) + 1/2 N2(g) + 2 CH4(g)", "electronic energy, and free energy at 200, 300 and 400 °C with each gas at 1 bar, in eV": {"rev-vdW-DF2": [-2.92, -4.36, -4.64, -4.92], "r²SCAN+rVV10": [-3.08, -4.52, -4.8, -5.07], "optB88-vdW": [-2.88, -4.32, -4.6, -4.88], "RPBE": [-2.95, -4.39, -4.67, -4.94]}, "agreement": "The functionals agree on the sign at 300 °C, where they differ by up to 0.20 eV, or 4% of its mean size.", "by_other_methods": {"about": "Enthalpy at 298 K, partly from measurement. The gases and the solid's free atoms are in each method, in Gaussians, with rev-vdW-DF2's vibrations. The atoms condense by their elements' measured enthalpies of sublimation (CRC Handbook, 2000), and a compound forms from its elements in rev-vdW-DF2. It has no spin–orbit coupling, whose lowering of a heavy atom would put deposition further downhill. No rate or simulation uses it. Against the tabulated enthalpies of 12 reductions of gaseous halides and oxides by H₂, the mean absolute error was 0.46 eV (20% of the mean size) in ωB97M-V, 0.55 (23%) in ωB97M(2) and 0.35 (15%) in CCSD(T). So ωB97M-V missed our pass mark (0.5 eV and 15%). On the 26 reactions by which the slabs' methods were checked, the mean absolute error was 0.72 eV (21% of the mean size) in ωB97M-V, 0.85 (25%) in ωB97M(2) and 0.32 (9.4%) in CCSD(T). On the 3 that burn ligands, the mean absolute error was 1.68 eV (2.7% of the mean size) in ωB97M-V, 1.68 (2.7%) in ωB97M(2) and 0.32 (2.1%) in CCSD(T) (on the 1 that gave a value). No scored case had Rh or Ir. The double hybrid ωB97M(2) can break down on Ni and Co complexes: it gives 4.0 eV for Ni(CO)4 → Ni + 4 CO, over twice CCSD(T)'s 1.9. No scored case had Co.", "enthalpy_at_25_°C_eV": {"CCSD(T)": -3.56, "ωB97M-V": -4.74, "ωB97M(2)": -3.01}}}, "doses": [{"dose": "NiCp(NO)", "sum": "NiCp(NO)(g) + Al* + H* → NiAl(s) + CpH(g) + 1/2 N2(g) + O*", "steps": [{"step": "NiCp(NO)(g) → NiCp(NO)*", "rev-vdW-DF2": [-3.82, 0.0, 3.8, 3.8, 3.7], "r²SCAN+rVV10": [-4.2, 0.0, 3.8, 3.8, 3.7], "optB88-vdW": [-4.04, 0.0, 3.8, 3.8, 3.7], "RPBE": [-2.11, 0.0, 3.8, 3.8, 3.7]}, {"step": "NiCp(NO)* → NiCpN* + O*, with no saddle by assumption", "note": "Many starts of NiCp(NO)* fell apart as they relaxed on the learned potential PET-MAD, so the simulation lets it split and rejoin with no saddle, beside any path that has one. DFT didn't test that.", "reaction_energy_eV": {"rev-vdW-DF2": -3.09, "r²SCAN+rVV10": -3.08, "optB88-vdW": -3.25, "RPBE": -2.96}}, {"step": "NiCpN* → Ni(Cp)* + N*", "rev-vdW-DF2": [-1.24, 0.45, 8.2, 9.0, 9.6], "r²SCAN+rVV10": [-1.53, 0.48, 7.8, 8.7, 9.3], "optB88-vdW": [-1.13, 0.46, 8.0, 8.9, 9.5], "RPBE": [-1.53, 0.44, 8.3, 9.1, 9.6], "bonds_at_the_saddle": "Ni–N 2.13 Å", "log10_prefactor": 13.0}, {"step": "Ni(Cp)* → Ni* + (Cp)*", "rev-vdW-DF2": [-0.01, 1.02, 2.1, 3.9, 5.2], "r²SCAN+rVV10": [0.29, 1.28, -0.7, 1.6, 3.2], "optB88-vdW": [-0.15, 0.91, 3.3, 4.9, 6.0], "RPBE": [0.19, 1.13, 1.0, 3.0, 4.4], "bonds_at_the_saddle": "Ni–C 2.11 Å", "log10_prefactor": 12.9}, {"step": "(Cp)* + H* → CpH*", "rev-vdW-DF2": [0.1, 1.26, -0.4, 2.0, 3.7], "r²SCAN+rVV10": [0.19, 1.34, -1.2, 1.3, 3.1], "optB88-vdW": [0.1, 1.29, -0.7, 1.8, 3.5], "RPBE": [0.05, 1.13, 1.0, 3.1, 4.6], "bonds_at_the_saddle": "C–H 1.65 Å", "log10_prefactor": 13.1}, {"step": "CpH* → CpH(g)", "rev-vdW-DF2": [2.69, 2.69, -9.8, -4.8, -1.4], "r²SCAN+rVV10": [2.81, 2.81, -11.1, -5.9, -2.3], "optB88-vdW": [2.77, 2.77, -10.7, -5.5, -2.0], "RPBE": [1.6, 1.6, 1.9, 4.8, 6.8], "log10_prefactor": 18.9}, {"step": "2 N* → N2*", "times": "1/2", "rev-vdW-DF2": [2.02, 2.9, -18.1, -12.7, -8.9], "r²SCAN+rVV10": [2.23, 3.19, -21.2, -15.2, -11.1], "optB88-vdW": [2.07, 2.89, -18.0, -12.6, -8.8], "RPBE": [1.93, 2.78, -16.9, -11.7, -8.0], "bonds_at_the_saddle": "N–N 2.09 Å", "log10_prefactor": 12.8}, {"step": "N2* → N2(g)", "times": "1/2", "rev-vdW-DF2": [1.0, 1.0, 6.3, 8.1, 9.3], "r²SCAN+rVV10": [1.09, 1.09, 5.3, 7.3, 8.6], "optB88-vdW": [1.08, 1.08, 5.5, 7.4, 8.7], "RPBE": [0.14, 0.14, 13.0, 13.1, 13.1], "log10_prefactor": 16.9}, {"step": "Ni* → Ni(s)", "reaction_energy_eV": {"rev-vdW-DF2": 0.21, "r²SCAN+rVV10": -0.05, "optB88-vdW": 0.28, "RPBE": 0.38}}, {"step": "Ni(s) + Al* → NiAl(s)", "reaction_energy_eV": {"rev-vdW-DF2": -0.79, "r²SCAN+rVV10": -0.84, "optB88-vdW": -0.71, "RPBE": -0.78}}]}, {"dose": "Al(CH3)3", "sum": "Al(CH3)3(g) + O* → Al* + CO(g) + 2 CH4(g) + H*", "steps": [{"step": "Al(CH3)3(g) → Al(CH3)3*", "rev-vdW-DF2": [-1.49, 0.0, 5.0, 4.9, 4.9], "r²SCAN+rVV10": [-1.74, 0.0, 5.0, 4.9, 4.9], "optB88-vdW": [-1.47, 0.0, 5.0, 4.9, 4.9], "RPBE": [-0.5, 0.0, 3.9, 3.2, 2.8]}, {"step": "Al(CH3)3* → Al(CH3)2* + CH3*, with no saddle by assumption", "note": "Many starts of Al(CH3)3* fell apart as they relaxed on the learned potential PET-MAD, so the simulation lets it split and rejoin with no saddle, beside any path that has one. DFT didn't test that.", "reaction_energy_eV": {"rev-vdW-DF2": -0.74, "r²SCAN+rVV10": -0.69, "optB88-vdW": -0.77, "RPBE": -0.96}}, {"step": "Al(CH3)2* → Al(CH3)* + CH3*", "rev-vdW-DF2": [-0.82, 0.06, 11.9, 12.0, 12.1], "r²SCAN+rVV10": [-0.79, 0.16, 10.8, 11.1, 11.3], "optB88-vdW": [-0.89, 0.01, 12.4, 12.4, 12.4], "RPBE": [-0.97, 0.07, 11.7, 11.9, 12.0], "bonds_at_the_saddle": "Al–C 2.98 Å", "log10_prefactor": 12.5}, {"step": "CH3* → CH2* + H*", "rev-vdW-DF2": [-0.2, 1.3, -0.3, 1.8, 3.4], "r²SCAN+rVV10": [-0.18, 1.35, -0.9, 1.4, 2.9], "optB88-vdW": [-0.26, 1.34, -0.7, 1.5, 3.0], "RPBE": [-0.08, 1.41, -1.5, 0.8, 2.5], "bonds_at_the_saddle": "C–H 1.59 Å", "log10_prefactor": 13.2}, {"step": "CH2* → CH* + H*", "rev-vdW-DF2": [0.05, 1.64, -2.3, 0.5, 2.5], "r²SCAN+rVV10": [0.01, 1.76, -3.5, -0.5, 1.6], "optB88-vdW": [0.02, 1.67, -2.6, 0.3, 2.3], "RPBE": [0.07, 1.71, -3.0, -0.1, 2.0], "bonds_at_the_saddle": "C–H 1.61 Å", "log10_prefactor": 15.0}, {"step": "CH* → C* + H*", "rev-vdW-DF2": [-0.13, 1.45, -1.0, 1.5, 3.3], "r²SCAN+rVV10": [-0.22, 1.47, -1.2, 1.3, 3.1], "optB88-vdW": [-0.16, 1.49, -1.5, 1.1, 2.9], "RPBE": [0.04, 1.63, -3.0, -0.1, 1.9], "bonds_at_the_saddle": "C–H 1.73 Å", "log10_prefactor": 14.2}, {"step": "C* + O* → CO*", "rev-vdW-DF2": [1.71, 2.16, -10.1, -6.1, -3.3], "r²SCAN+rVV10": [1.8, 2.32, -11.8, -7.5, -4.5], "optB88-vdW": [1.84, 2.23, -10.8, -6.7, -3.8], "RPBE": [1.76, 2.22, -10.7, -6.6, -3.7], "bonds_at_the_saddle": "C–O 2.03 Å", "log10_prefactor": 12.9}, {"step": "CO* → CO(g)", "rev-vdW-DF2": [1.83, 1.83, -2.1, 1.2, 3.5], "r²SCAN+rVV10": [2.04, 2.04, -4.4, -0.7, 1.9], "optB88-vdW": [1.85, 1.85, -2.3, 1.0, 3.4], "RPBE": [1.1, 1.1, 5.6, 7.6, 8.9], "log10_prefactor": 17.3}, {"step": "Al(CH3)* + H* → Al* + CH4*", "times": "2", "rev-vdW-DF2": [0.44, 1.9, -7.3, -3.8, -1.3], "r²SCAN+rVV10": [0.47, 1.92, -7.5, -4.0, -1.5], "optB88-vdW": [0.5, 2.03, -8.6, -4.9, -2.3], "RPBE": [0.41, 1.97, -8.0, -4.4, -1.8], "bonds_at_the_saddle": "Al–C 2.18 Å, C–H 1.52 Å", "log10_prefactor": 12.9}, {"step": "Al* + CH3* → Al(CH3)*", "note": "Its top isn't a converged saddle, but is held where a learned potential's was.", "rev-vdW-DF2": [0.22, 1.01, 1.5, 3.3, 4.6], "r²SCAN+rVV10": [0.27, 1.09, 0.6, 2.6, 4.0], "optB88-vdW": [0.23, 1.04, 1.2, 3.0, 4.4], "RPBE": [-0.01, 1.1, 0.5, 2.5, 3.9], "log10_prefactor": 12.2}, {"step": "CH4* → CH4(g)", "times": "2", "rev-vdW-DF2": [0.1, 0.1, 11.6, 11.6, 11.5], "r²SCAN+rVV10": [0.11, 0.11, 11.5, 11.5, 11.5], "optB88-vdW": [0.13, 0.13, 11.2, 11.3, 11.3], "RPBE": [-0.04, 0.0, 13.0, 12.8, 12.6], "log10_prefactor": 12.5}]}]}, "competing_reactions": {"fastest_steps_of_each_reactant_and_ligand": {"NiCp(NO)*": [{"step": "NiCp(NO)* → NiCpN* + O*, with no saddle by assumption", "values": "as above"}, {"step": "NiCp(NO)* → Ni(Cp)* + NO*", "note": "Its lowest proposed path had no saddle. Any further barrier is the height of a pose on that path over the lowest one.", "rev-vdW-DF2": [-1.61, 0.01, 13.0, 12.9, 12.9], "r²SCAN+rVV10": [-1.72, 0.17, 11.3, 11.5, 11.7], "optB88-vdW": [-1.6, 0.0, 13.0, 13.1, 13.1], "RPBE": [-1.86, 0.08, 12.3, 12.3, 12.4], "log10_prefactor": 13.0}, {"step": "NiCp(NO)* → Ni(NO)* + (Cp)*", "note": "Its lowest proposed path only rose, with no saddle, so the barrier is a lower bound for that path.", "rev-vdW-DF2": [-0.33, 0.28, 9.8, 10.3, 10.7], "r²SCAN+rVV10": [-0.15, 0.43, 8.2, 9.0, 9.6], "optB88-vdW": [-0.25, 0.21, 10.6, 11.0, 11.2], "RPBE": [-0.78, 0.21, 10.6, 11.0, 11.3], "log10_prefactor": 12.8}, {"step": "NiCp(NO)* → NiCp(NO)(g)", "rev-vdW-DF2": [3.82, 3.82, -23.0, -15.8, -10.8], "r²SCAN+rVV10": [4.2, 4.2, -27.0, -19.1, -13.6], "optB88-vdW": [4.04, 4.04, -25.3, -17.7, -12.4], "RPBE": [2.11, 2.11, -4.7, -0.7, 2.0], "log10_prefactor": 17.8}], "Al(CH3)3*": [{"step": "Al(CH3)3* → Al(CH3)2* + CH3*", "rev-vdW-DF2": [-0.74, 0.01, 12.4, 12.4, 12.4], "r²SCAN+rVV10": [-0.69, 0.13, 11.2, 11.4, 11.6], "optB88-vdW": [-0.77, 0.0, 12.7, 12.6, 12.6], "RPBE": [-0.96, 0.0, 13.0, 12.9, 12.9], "bonds_at_the_saddle": "Al–C 3.02 Å", "log10_prefactor": 12.5}, {"step": "Al(CH3)3* → Al(CH3)3(g)", "rev-vdW-DF2": [1.49, 1.49, 3.5, 6.1, 7.9], "r²SCAN+rVV10": [1.74, 1.74, 0.9, 3.9, 6.0], "optB88-vdW": [1.47, 1.47, 3.7, 6.2, 8.0], "RPBE": [0.5, 0.5, 13.0, 13.1, 13.1], "log10_prefactor": 19.2}], "(Cp)*": [{"step": "(Cp)* → cyclo[CCHCHCHCH]* + H*", "rev-vdW-DF2": [0.23, 1.55, -2.0, 0.6, 2.5], "r²SCAN+rVV10": [0.15, 1.56, -2.1, 0.6, 2.5], "optB88-vdW": [0.21, 1.63, -2.8, 0.0, 1.9], "RPBE": [0.24, 1.66, -3.2, -0.3, 1.7], "bonds_at_the_saddle": "C–H 1.52 Å", "log10_prefactor": 14.3}, {"step": "(Cp)* → CHCHCHCHCH*", "rev-vdW-DF2": [0.13, 1.61, -3.2, -0.3, 1.8], "r²SCAN+rVV10": [0.11, 1.66, -3.7, -0.7, 1.4], "optB88-vdW": [0.05, 1.55, -2.5, 0.3, 2.3], "RPBE": [0.16, 1.61, -3.2, -0.3, 1.8], "bonds_at_the_saddle": "C–C 2.47 Å", "log10_prefactor": 13.9}], "NO*": [{"step": "NO* → N* + O*", "rev-vdW-DF2": [-2.72, 0.03, 12.8, 12.8, 12.9], "r²SCAN+rVV10": [-2.88, 0.05, 12.6, 12.7, 12.7], "optB88-vdW": [-2.79, 0.01, 13.0, 13.1, 13.1], "RPBE": [-2.63, 0.04, 12.8, 12.8, 12.9], "bonds_at_the_saddle": "N–O 1.77 Å", "log10_prefactor": 13.1}, {"step": "NO* → NO(g)", "rev-vdW-DF2": [3.98, 3.98, -24.9, -17.6, -12.5], "r²SCAN+rVV10": [4.09, 4.09, -26.0, -18.5, -13.3], "optB88-vdW": [4.13, 4.13, -26.5, -18.9, -13.6], "RPBE": [3.18, 3.18, -16.4, -10.5, -6.5], "log10_prefactor": 17.4}], "CH3*": [{"step": "CH3* → CH2* + H*", "values": "as above"}, {"step": "CH3* → CH3(g)", "rev-vdW-DF2": [2.71, 2.71, -12.1, -7.3, -4.0], "r²SCAN+rVV10": [2.61, 2.61, -11.1, -6.5, -3.3], "optB88-vdW": [2.72, 2.72, -12.2, -7.4, -4.1], "RPBE": [2.31, 2.31, -7.9, -3.9, -1.0], "log10_prefactor": 16.5}]}, "the_precursor_alone": {"about": "One dose and purge of the precursor on the clean face at 400 °C, in rev-vdW-DF2's simulation.", "gases_given_off_less_taken_up_per_nm2": {"NiCp(NO)(g)": -5.8, "AlCp(g)": 5.2, "CpH(g)": 0.16, "H2(g)": 0.021, "N2(g)": 0.0064, "C2H2(g)": 0.0054}, "left_on_each_nm2": {"Ni*": 9.9, "O*": 5.8, "N*": 5.8, "Al(Cp)*": 0.27, "CHCHCHCCH*": 0.16}, "one_of_its_routes": "5/2 NiAl(s) + NiCp(NO)(g) → 1/2 Ni5Al3(s) + AlCp(g) + Ni* + N* + O*", "steps": [{"step": "NiCp(NO)(g) → NiCp(NO)*", "values": "as above"}, {"step": "NiCp(NO)* → NiCpN* + O*, with no saddle by assumption", "values": "as above"}, {"step": "NiCpN* → Ni(Cp)* + N*", "values": "as above"}, {"step": "Ni(Cp)* → Ni* + (Cp)*", "values": "as above"}, {"step": "5/2 NiAl(s) → 1/2 Ni5Al3(s) + Al*", "reaction_energy_eV": {"rev-vdW-DF2": 0.49, "r²SCAN+rVV10": 0.64, "optB88-vdW": 0.39, "RPBE": 0.51}}, {"step": "Al* + (Cp)* → Al(Cp)*", "rev-vdW-DF2": [0.95, 1.54, -3.4, -0.5, 1.5], "r²SCAN+rVV10": [1.11, 1.71, -5.2, -2.1, 0.2], "optB88-vdW": [0.94, 1.53, -3.3, -0.5, 1.5], "RPBE": [1.07, 1.58, -3.8, -0.9, 1.2], "bonds_at_the_saddle": "Al–C 2.66 Å", "log10_prefactor": 13.0}, {"step": "Al(Cp)* → AlCp(g)", "rev-vdW-DF2": [2.57, 2.57, -9.3, -4.5, -1.2], "r²SCAN+rVV10": [2.79, 2.79, -11.6, -6.4, -2.8], "optB88-vdW": [2.61, 2.61, -9.7, -4.8, -1.4], "RPBE": [1.37, 1.37, 3.5, 6.0, 7.8], "log10_prefactor": 18.1}]}, "by_thermodynamics": {"about": "Each reactant's most favourable overall reaction by itself or with the film, whatever its rate, among the calculated solids and this network's gases, by rev-vdW-DF2's free energy at 300 °C.", "NiCp(NO)": {"reaction": "17/3 NiAl(s) + NiCp(NO)(g) → 4/3 Ni5Al3(s) + 1/3 Al2O3(s) + AlN(s) + 15/4 C(s) + 5/4 CH4(g)", "electronic energy, and free energy at 200, 300 and 400 °C with each gas at 1 bar, in eV": {"rev-vdW-DF2": [-9.3, -8.93, -8.85, -8.76], "r²SCAN+rVV10": [-9.83, -9.46, -9.38, -9.3], "optB88-vdW": [-9.89, -9.52, -9.44, -9.35], "RPBE": [-7.26, -6.89, -6.81, -6.72]}, "agreement": "The functionals agree on the sign at 300 °C, where they differ by up to 2.63 eV, or 31% of its mean size."}, "Al(CH3)3": {"reaction": "2 NiAl(s) + Al(CH3)3(g) → Ni2Al3(s) + 3/4 C(s) + 9/4 CH4(g)", "electronic energy, and free energy at 200, 300 and 400 °C with each gas at 1 bar, in eV": {"rev-vdW-DF2": [-1.76, -2.04, -2.1, -2.16], "r²SCAN+rVV10": [-1.78, -2.06, -2.12, -2.18], "optB88-vdW": [-1.71, -1.98, -2.04, -2.1], "RPBE": [-1.58, -1.86, -1.92, -1.98]}, "agreement": "The functionals agree on the sign at 300 °C, where they differ by up to 0.20 eV, or 10% of its mean size."}}, "decomposition_in_the_gas": {"method": "Single points in Gaussian bases in our DFT code, on PBE0-D3(BJ) structures, for the single steps that a search with the learned potential OrbMol-v2 found likeliest. Saddles have transition-state theory's rates, and bonds that break without one a ceiling, from rejoining at every collision. The rates are for 10 Pa of the vapour in 100 Pa of N2, and are forward ones alone, so less is lost where the products rejoin. Surfaces, chains and routes of several steps aren't counted, and can be far faster. Against 5 measured rates of silanes' and aluminium alkyls' eliminations at high pressure, the rates were off by a mean factor of 18.1 in ωB97M-V, 19.8 in PBE0-D3(BJ) and 86.0 in r²SCAN-D4. As free-energy barriers, in ωB97M-V, 8 differences between them of over 0.2 eV (0.68 on average) were 29% off, and 100% had the right sign. So ωB97M-V missed our pass mark (tenfold, with differences under 50% off and 85% right in sign). No transition metal's rate was checked, nor the slowing at low pressure. These rates aren't in the simulation.", "NiCp(NO)": {"fastest_at_400_°C": "NiCp(NO) → NiCp + NO", "doubts": ["Some of these results are doubtful; see the notes after them."], "log10 of a ceiling on the calculated channels' forward rate per second at 200, 300 and 400 °C": {"ωB97M-V": [-5.5, -1.3, 1.3], "PBE0-D3(BJ)": [-10.2, -5.0, -1.4], "r²SCAN-D4": [-22.2, -14.8, -9.7], "ωB97M(2)": [-17.9, -11.3, -6.7], "CCSD(T)": [-17.3, -10.8, -6.3]}, "notes_on_the_results": {"doubts": ["ωB97M-V's energy of NiCp(NO) → NiCp + NO is 108 kJ/mol below CCSD(T)'s 351 (both electronic), so the main value is unsure."]}}, "Al(CH3)3": {"fastest_at_400_°C": "Al(CH3)3 → Al(CH3)2 + CH3", "log10 of a ceiling on the calculated channels' forward rate per second at 200, 300 and 400 °C": {"ωB97M-V": [-21.6, -14.8, -9.9], "PBE0-D3(BJ)": [-18.9, -12.6, -8.1], "r²SCAN-D4": [-17.6, -11.4, -7.1], "ωB97M(2)": [-21.1, -14.3, -9.6], "CCSD(T)": [-20.3, -13.7, -9.0]}}}}, "simulated_growth": {"about": "Simulated every 25 °C. Growth is the metal's atoms a nm² in the last cycle, and counts from 0.15. It's unlimited, as in chemical vapour deposition, if it's over 30 or if a dose of the precursor by itself still deposits over a quarter as much after 200 to 1,900 s of it, on the shared steps, which lack any traps or routes that this cycle's add. That deposit may then still be changing, by tenfold or more. What one reactant deposits otherwise is named at about that share, and etching is a net loss of the metal. Such rates assume an endless supply of gas. Self-limited growth needn't be saturated, since the cycle may clear the residues that stop a reactant by itself. A window is where growth is self-limited, the metal's share of the deposit is within 9 at.% of the film's, the precursor doesn't go on depositing with its residues, and no foreign solid is named. One is named only if it's favoured at the end of every dose (in unlimited growth, of the precursor's), among the elements and the incomplete set of compounds, nearly all binary, that were calculated. The face also has to hold over one atom a nm² of each of its foreign elements, even if only in whole ligands, so a solid may be favoured within a window too. Of several, the one that gains most for each of its atoms is named, though another may be more stable. All four functionals put every checked deposition from a halide, a carbonyl or RuO4 too far uphill, by about half of its enthalpy's mean size, so a lack of growth, or etching, may be false even where they agree.", "doubt": "Any metal from the precursor by itself grows at this compound face's rates, though it would soon cover the face, so such growth may be false. As the precursor lands, a ligand already lets go of much of its hold on the metal, so its binding includes that, and its first barriers aren't those of the whole molecule. Whether a search finds such a form is partly chance, and can make similar precursors' binding differ by over 2 eV. The precursor's carbon has no sink in the model's main runs, so any that stays shuts the face, and limits the growth by assumption. A lack of deposition by the precursor alone, or a window's upper end, is therefore no sign that it's stable. In the other limit, if its carbon can also become graphite with no barrier, which may be too easy, the precursor alone still stops up to 650 °C in rev-vdW-DF2. Other residues, or fragments that don't reach bare C, can still shut the face, so that is no sign of stability either. Near or below the simulated amounts of O*, DFT's layers rebuild the face or react, so their saturation is unsure, and a real face may go on reacting.", "rev-vdW-DF2": {"outcomes": {"50 °C": "no growth of NiAl, with solid AlN favoured", "75 to 325 °C": "no growth of NiAl, with solid C favoured", "350 to 375 °C": "no growth of NiAl, with solid C favoured; the co-reactant by itself, from the clean face, goes on depositing its own metal", "400 to 450 °C": "the cycles deposit an excess of the co-reactant's metal, with solid C favoured; the co-reactant by itself, from the clean face, goes on depositing its own metal", "475 to 525 °C": "the cycles deposit an excess of the co-reactant's metal, off the film's composition, with solid C favoured; the co-reactant by itself, from the clean face, goes on depositing its own metal", "550 to 625 °C": "the cycles deposit an excess of the co-reactant's metal, off the film's composition, with solid C favoured; a dose converts or removes nearly all of the main solid within reach, so the amounts may depend on that assumed depth; the co-reactant by itself, from the clean face, goes on depositing its own metal", "650 °C": "unlimited growth, off the film's composition, with solid C favoured; the co-reactant by itself, from the clean face, goes on depositing its own metal"}, "°C": [100, 150, 200, 250, 300, 350, 400], "Ni in a cycle": [0, 0, 0, 0, 0, 0, 0.0093], "Al in a cycle": [0, 0, 0, 0.019, 0.034, 0.21, 2.2], "Ni from the precursor alone, with no sink for its carbon": [-0.0072, 0, 0, 0, 0, 0, -0.006], "Ni from the precursor alone, if its residues can form solids, and its carbon graphite, with no barrier": [-0.0072, 0, 0, 0, 0, 0, 0], "atoms from Al(CH3)3 alone, in one dose after a long exposure of the clean face": [0, 0, 0, 0.02, 0.023, 0.36, 3.6], "still_changing_in_the_last_cycle": "50, 275 to 325, 375 and 425 °C", "earlier_cycles_that_did_grow_where_the_last_doesn't,_if_ten_or_more": {"250 °C": 15}, "C left in broken ligands by its first dose": [0, 0.05, 0.49, 0.65, 0.79, 0.86, 0.96], "at_375_°C_where_the_cycles_give_no_growth": {"left_on_each_nm2": {"Al*": 11, "O*": 6.3, "Al(CH3)*": 6.0, "N*": 5.8}, "most_limiting_step": "The face is still slowly filling with O, of which the doses remove less than they bring."}}, "r²SCAN+rVV10": {"outcomes": {"50 to 125 °C": "no growth of NiAl, with solid Al2O3 favoured", "150 to 250 °C": "no growth of NiAl, with solid C favoured", "275 to 325 °C": "no growth of NiAl, with solid C favoured; the co-reactant by itself, from the clean face, goes on depositing its own metal", "350 to 525 °C": "the cycles deposit an excess of the co-reactant's metal, with solid C favoured; the co-reactant by itself, from the clean face, goes on depositing its own metal", "550 to 575 °C": "the cycles deposit an excess of the co-reactant's metal, off the film's composition, with solid C favoured; the co-reactant by itself, from the clean face, goes on depositing its own metal", "600 to 625 °C": "the cycles deposit an excess of the co-reactant's metal, off the film's composition, with solid AlN favoured; the co-reactant by itself, from the clean face, goes on depositing its own metal", "650 °C": "the cycles deposit an excess of the co-reactant's metal, off the film's composition, with solid AlN favoured; a dose converts or removes nearly all of the main solid within reach, so the amounts may depend on that assumed depth; the co-reactant by itself, from the clean face, goes on depositing its own metal"}, "°C": [100, 150, 200, 250, 300, 350, 400], "Ni in a cycle": [0, 0, 0, 0, 0, 0, 0], "Al in a cycle": [0, 0, 0.026, 0.011, 0.11, 1.2, 8.1], "Ni from the precursor alone, with no sink for its carbon": [0, 0.014, 0, 0, 0, 0, 0], "Ni from the precursor alone, if its residues can form solids, and its carbon graphite, with no barrier": [0, 0.014, 0, 0, 0, 0, 0], "atoms from Al(CH3)3 alone, in one dose after a long exposure of the clean face": [0, 0, 0.013, 0.024, 0.78, 8.5, 66], "still_changing_in_the_last_cycle": "150 to 175, 225, 350 and 400 °C", "earlier_cycles_that_did_grow_where_the_last_doesn't,_if_ten_or_more": {"150 °C": 19}, "C left in broken ligands by its first dose": [0, 0.011, 0.41, 1.2, 1.4, 1.6, 1.7], "at_325_°C_where_the_cycles_give_no_growth": {"left_on_each_nm2": {"Al*": 8.9, "Al(CH3)*": 6.2, "O*": 5.7, "N*": 5.7}, "most_limiting_step": "NiCp(NO)* → Ni(Cp)* + NO*, in the dose and purge of NiCp(NO). Its barrier on the bare face is 0.17 eV. Made ten times faster both ways, it raises the growth a few cycles later from 8.3e-07 to 5.8e-06, the most of 23 tried that pile up no residue. Over the last 20 of 200 more cycles the mean growth is 3.2e-05 with that haste, and 1.9e-05 without."}}, "optB88-vdW": {"outcomes": {"50 °C": "no growth of NiAl, with solid AlN favoured", "75 to 325 °C": "no growth of NiAl, with solid C favoured", "350 to 375 °C": "no growth of NiAl, with solid C favoured; the co-reactant by itself, from the clean face, goes on depositing its own metal", "400 °C": "no growth of NiAl, with solid AlN favoured; the co-reactant by itself, from the clean face, goes on depositing its own metal", "425 °C": "the cycles deposit an excess of the co-reactant's metal, with solid AlN favoured; the co-reactant by itself, from the clean face, goes on depositing its own metal", "450 °C": "the cycles deposit an excess of the co-reactant's metal, with solid C favoured; the co-reactant by itself, from the clean face, goes on depositing its own metal", "475 to 500 °C": "the cycles deposit an excess of the co-reactant's metal, with solid AlN favoured; the co-reactant by itself, from the clean face, goes on depositing its own metal", "525 °C": "the cycles deposit an excess of the co-reactant's metal, off the film's composition, with solid C favoured; the co-reactant by itself, from the clean face, goes on depositing its own metal", "550 to 650 °C": "the cycles deposit an excess of the co-reactant's metal, off the film's composition, with solid C favoured; a dose converts or removes nearly all of the main solid within reach, so the amounts may depend on that assumed depth; the co-reactant by itself, from the clean face, goes on depositing its own metal"}, "°C": [100, 150, 200, 250, 300, 350, 400], "Ni in a cycle": [0, 0, 0, 0.065, 0, 0, 0.011], "Al in a cycle": [0, 0, 0, 0.076, 0.0055, 0.027, 0.92], "Ni from the precursor alone, with no sink for its carbon": [-0.0096, 0, 0, 0, 0, 0, -0.0089], "Ni from the precursor alone, if its residues can form solids, and its carbon graphite, with no barrier": [-0.0096, 0, 0, 0, 0, 0, -0.0083], "atoms from Al(CH3)3 alone, in one dose after a long exposure of the clean face": [0, 0, 0, 0.0066, 0.028, 0.28, 2.8], "still_changing_in_the_last_cycle": "225 to 250, 350 and 400 to 500 °C", "earlier_cycles_that_did_grow_where_the_last_doesn't,_if_ten_or_more": {"250 °C": 19, "275 °C": 14}, "C left in broken ligands by its first dose": [0, 0.014, 0.048, 0.09, 0.19, 0.26, 0.36], "at_400_°C_where_the_cycles_give_no_growth": {"left_on_each_nm2": {"Al*": 9.8, "O*": 7.2, "Al(CH3)*": 6.0, "N*": 5.0}, "most_limiting_step": "The face is still slowly filling with O, of which the doses remove less than they bring."}}, "RPBE": {"outcomes": {"50 to 100 °C": "no growth of NiAl, with solid AlN favoured", "125 to 275 °C": "no growth of NiAl, with solid C favoured", "300 to 375 °C": "no growth of NiAl, with solid C favoured; the co-reactant by itself, from the clean face, goes on depositing its own metal", "400 to 425 °C": "the cycles deposit an excess of the co-reactant's metal, with solid C favoured; the co-reactant by itself, from the clean face, goes on depositing its own metal", "450 to 525 °C": "the cycles deposit an excess of the co-reactant's metal, with solid Al2O3 favoured; the co-reactant by itself, from the clean face, goes on depositing its own metal", "550 °C": "the cycles deposit an excess of the co-reactant's metal, off the film's composition, with solid Al2O3 favoured; the co-reactant by itself, from the clean face, goes on depositing its own metal", "575 to 650 °C": "the cycles deposit an excess of the co-reactant's metal, off the film's composition, with solid C favoured; a dose converts or removes nearly all of the main solid within reach, so the amounts may depend on that assumed depth; the co-reactant by itself, from the clean face, goes on depositing its own metal"}, "°C": [100, 150, 200, 250, 300, 350, 400], "Ni in a cycle": [0, 0, 0, 0.074, 0, 0.017, 0.017], "Al in a cycle": [0, 0, 0, 0.076, 0.019, 0.35, 1.4], "Ni from the precursor alone, with no sink for its carbon": [-0.036, 0, 0, 0, 0, 0.0092, 0.023], "Ni from the precursor alone, if its residues can form solids, and its carbon graphite, with no barrier": [-0.036, 0, 0, 0, 0, 0.01, 0.024], "atoms from Al(CH3)3 alone, in one dose after a long exposure of the clean face": [0.0066, 0, 0.0058, 0.0091, 0.28, 2.1, 11], "still_changing_in_the_last_cycle": "250 to 275 and 325 to 525 °C", "earlier_cycles_that_did_grow_where_the_last_doesn't,_if_ten_or_more": {"275 °C": 36}, "C left in broken ligands by its first dose": [0, 0, 0, 0.0096, 0.017, 0.031, 0.068], "at_375_°C_where_the_cycles_give_no_growth": {"left_on_each_nm2": {"O*": 9.7, "Al*": 9.2, "Al(CH3)*": 3.6, "N*": 2.4}, "most_limiting_step": "The face is still slowly filling with O, of which the doses remove less than they bring."}}, "rev-vdW-DF2, if every adsorbate crowds every other": {"50 to 225 °C": "no growth of NiAl, with solid AlN favoured", "250 to 325 °C": "no growth of NiAl, with solid C favoured", "350 to 475 °C": "no growth of NiAl, with solid C favoured; the co-reactant by itself, from the clean face, goes on depositing its own metal", "500 °C": "no growth of NiAl, with solid AlN favoured; the co-reactant by itself, from the clean face, goes on depositing its own metal", "525 to 575 °C": "no growth of NiAl, with solid Al2O3 favoured; the co-reactant by itself, from the clean face, goes on depositing its own metal", "600 °C": "the cycles deposit an excess of the co-reactant's metal, off the film's composition, with solid AlN favoured; a dose converts or removes nearly all of the main solid within reach, so the amounts may depend on that assumed depth; the co-reactant by itself, from the clean face, goes on depositing its own metal", "625 to 650 °C": "the cycles deposit an excess of the co-reactant's metal, off the film's composition, with solid C favoured; a dose converts or removes nearly all of the main solid within reach, so the amounts may depend on that assumed depth; the co-reactant by itself, from the clean face, goes on depositing its own metal"}}, "one_simulated_cycle": {"about": "Cycle 100 of rev-vdW-DF2's simulation at 400 °C, on each nm². Only the largest amounts are given.", "doses": [{"dose": "NiCp(NO)", "gases_given_off_less_taken_up": {"CH3(g)": 0.16, "NiCp(NO)(g)": -0.0093, "AlCp(g)": 0.0092, "N2(g)": 0.005}, "left_after_its_purge": {"Al*": 10, "O*": 6.9, "Al(CH3)*": 5.7, "N*": 5.2}, "change_in_solids": {"Al(s)": 0.14}}, {"dose": "Al(CH3)3", "gases_given_off_less_taken_up": {"CH3(g)": 6.4, "Al(CH3)3(g)": -2.2}, "left_after_its_purge": {"Al*": 10, "O*": 6.9, "Al(CH3)*": 5.9, "N*": 5.2}, "change_in_solids": {"Al(s)": 2.0}}], "atoms_still_piling_up_in_each_cycle": {"O": 0.0091}}, "simulated_window_up_to_400_°C": {"rev-vdW-DF2": "none", "r²SCAN+rVV10": "none", "optB88-vdW": "none", "RPBE": "none", "agreement": "No functional has one.", "rev-vdW-DF2, if every adsorbate crowds every other": "none"}}